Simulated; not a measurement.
{"formula": "Fe2RuGaC", "space_group": "P4/mmm", "property": "altermagnetism and spin splitting", "method": {"name": "r²SCAN", "program": "dft", "known_error": "Its classing of a given order agreed with a second analysis for all 137 antiferromagnets in our tests, so it is as sure as the calculated order and structure."}, "notes": ["In the calculated order, spins are opposed in half of the Fe–Fe pairs at 2.70 Å and in all at 3.82 Å. The real crystal's pattern can be another.", "The remaining notes are on the crystal's structure and ground state.", "r²SCAN puts the magnetic metals Cr, Fe and Co too low in energy beside many of their compounds, so one that has been made can seem unstable, most of all where that element is among its competing phases.", "r²SCAN can give a metal moments that are too large, or that the real one lacks, and can choose the wrong order."], "caution": "The crystal's structure or ground state is in some doubt; see the notes after the results.", "structure": {"cell": {"a": 3.816, "c": 4.041}, "sites": [["Fe", "2e", 0, 0.5, 0.5], ["Ru", "1a", 0, 0, 0], ["Ga", "1c", 0.5, 0.5, 0], ["C", "1b", 0, 0, 0.5]], "relaxed_in": "r²SCAN", "starting_structure": "a calculated one from the Alexandria database"}, "values": {"is_altermagnet": false, "largest_spin_moment_within_a_sphere_μB": 2.28, "best_other_order_less_best_altermagnet_meV_per_magnetic_atom": -252}, "ground_state": {"method": "r²SCAN", "program": "dft", "energy_above_hull_meV_per_atom": 193, "magnetic_order": "antiferromagnetic"}, "notes_on_the_results": {"notes": ["It isn't an altermagnet, since a translation takes one spin's atoms to the other's, which makes the two spins' bands the same at every k-point. Of the orders that were searched, the best altermagnet lies 252 meV per Fe higher. That compares the best order of each sort on the structure and k-points of the search's rougher runs, and so leaves out what each gains by relaxing.", "The remaining notes are on the crystal's structure and ground state.", "In its magnetic order, a distortion strains the crystal by up to 2.3%, which is averaged out in the structure that is given."]}}